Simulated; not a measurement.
{"formula": "K5InMo4O16", "space_group": "C2/c", "property": "spontaneous polarisation and its reversal", "method": {"name": "the symmetry of the structure as r²SCAN relaxed it, within 0.03 Å", "program": "dft", "known_error": "A shallow polar well can be lost in this method, as that of SbSI, a real ferroelectric, was in our tests."}, "notes": ["The remaining notes are on the crystal's structure and ground state.", "A measured crystal that otherwise matches it is reported with a distortion to a lower symmetry, which the calculated one lacks.", "In a wide-gap oxide of Ti, V, Nb, Ta, Mo or W, the gap in r²SCAN is typically 0 to 15% below the measured edge of absorption, by our tests."], "values": {"spontaneous_polarisation_μC_per_cm2": 0}, "structure": {"cell": {"a": 14.614, "b": 12.091, "c": 10.491, "beta": 113.82}, "sites": [["K", "4e", 0, 0.1082, 0.25], ["K", "8f", 0.2067, 0.3706, 0.5704], ["K", "8f", 0.2191, 0.099, 0.0646], ["In", "4e", 0, 0.6143, 0.25], ["Mo", "8f", 0.088, 0.3666, 0.1342], ["Mo", "8f", 0.1034, 0.1344, 0.659], ["O", "8f", 0.0213, 0.0943, 0.9198], ["O", "8f", 0.0294, 0.3147, 0.4], ["O", "8f", 0.0948, 0.3997, 0.9703], ["O", "8f", 0.1062, 0.4919, 0.2347], ["O", "8f", 0.1074, 0.272, 0.7341], ["O", "8f", 0.1548, 0.1327, 0.534], ["O", "8f", 0.1701, 0.0345, 0.7856], ["O", "8f", 0.1747, 0.2633, 0.2196]], "relaxed_in": "r²SCAN", "starting_structure": "a measured one from the Crystallography Open Database"}, "ground_state": {"method": "r²SCAN", "program": "dft", "energy_above_hull_meV_per_atom": 0, "magnetic_order": "none"}, "notes_on_the_results": {"notes": ["The polar starting structure relaxes into one that isn't polar, and so has nothing to reverse.", "The remaining notes are on the crystal's structure and ground state.", "The crystal's relaxation began in space group Cc with 52 atoms in the primitive cell, and ended within 0.03 Å of the higher symmetry of space group C2/c."]}}